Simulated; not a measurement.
{"material": "amorphous SiO₂/largely crystalline HfO₂ with an oxide layer of 75% Ti and 25% Pr", "family": "dipole layers between amorphous silica and largely crystalline hafnia", "design": {"dopant": "Ti", "codopant": "Pr", "share": 25}, "added_cations_1e14_per_cm2": {"Pr": 1.81, "Ti": 5.44}, "method": "Learned potentials made this structure. NEP89 quenched the two films, and PET-MAD relaxed them, and then, with every mass set to 25 u, melted the middle of the stack at 5000 K, held it at 3200 K for 4.5 ps, cooled it to 1400 K in 9 ps and then to 100 K, and relaxed it. r²SCAN in our DFT code at 500 eV (PAW, Γ point, dipole correction) then relaxed it for up to 12 steps, towards 0.12 eV/Å. Atoms tagged 0 stayed where the potentials put them, and those tagged 2 moved as one body. The undoped stacks' and crystalline oxides' values were calculated beforehand in our DFT code, with the same PAW files. A threshold shift is the vacuum step of a blank, which is the same stack with a layer of HfO₂, less this stack's. The learned potential is poor for open 4f shells, so it melted La in place of Pr, and only the DFT relaxation tells the two apart. There Pr is trivalent, with its 4f electrons held in the core, so their levels are left out of the gap.", "check_against_measurements": "This method missed its check: for six elements, differences between mean shifts were 0.32 V off, where 0.25 was allowed and predicting no change gives 0.44. That supports a large change's direction, and not its size. The other quantities are unchecked. No measured shift was compared for Pr. Measured with Ti alone, in other stacks: about +0.25 V for 1 nm of its oxide (Maeng et al., Applied Physics Letters 96, 082905, 2010).", "limits": "There is no silicon channel, gate metal or fixed charge, and the layer was put at the interface by hand. The potentials have no explicit long-range electrostatics. PET-MAD's energies favour large dipoles more than r²SCAN's do, so it probably exaggerates differences between layers. The slab's free faces can set its gap. The melt's height is fixed by an assumed volume for each oxide, which the added thickness mostly repeats.", "note": "This is one small glass. Its step scatters from glass to glass by 0.6 to 1.2 V, depending on the layer, so only the mean of many is a prediction. A state's shares are as our DFT code divides it among the atoms, and another division would give other shares.", "caution": "Some of these results are doubtful; see the notes after them.", "zero_of_the_shifts": "The blank only adds HfO₂ to HfO₂, which should shift nothing, yet its vacuum step lies 0.26 ± 0.05 V from that of the stack with no layer, for an unknown cause. So the zero of these shifts is unsure by about that much, and those from the blank were mostly more negative than the measured ones. This layer's mean shift is negative from the blank and positive from the stack with no layer, so the calculation doesn't show which way it moves a threshold.", "threshold_shift_of_all_cells_V": {"mean": -0.144, "standard_error": 0.068, "cells": 127, "mean_from_the_stack_with_no_layer": 0.122}, "r2SCAN": {"vacuum_step_hafnia_less_silica_eV": -3.18, "slab_gap_eV": 0.976, "highest_filled_state_shares": {"Si": 0.05, "O": 0.94, "Hf": 0.0, "Pr": 0.0, "Ti": 0.0}, "lowest_empty_state_shares": {"Si": 0.0, "O": 0.22, "Hf": 0.03, "Pr": 0.0, "Ti": 0.74}, "threshold_shift_V": 1.636, "largest_force_left_eV_per_angstrom": 0.077, "dopants": {"Pr": {"effective_coordination_number": 6.28, "oxygen_bond_angstrom": 2.486, "share_of_its_oxygens_on_Si": 0.31, "share_of_its_oxygens_on_Hf": 0.54}, "Ti": {"effective_coordination_number": 4.44, "oxygen_bond_angstrom": 1.869, "share_of_its_oxygens_on_Si": 0.35, "share_of_its_oxygens_on_Hf": 0.52}}, "Si_O_Si_bridges": 42, "oxygens_on_one_Si": 12, "O_O_bonds": 0}, "structure_from_the_learned_potentials": {"cell_angstrom": [10.5, 10.5, 29.0], "elements": "Si O Si Si Si O O O O Si O O Si O O O O O Si O O Si O O Si Si O Si O Si O O O O Si O O Si O Si O O O Si Si O Si Si Si O Si O O O Si O O O O O O O O Si O O O O O Si O O Hf O Hf O O O O O O Hf O O O Hf Hf O Hf O O Hf Hf Hf O O Hf O Hf O O Hf Hf Hf O Hf O O O Hf O O Hf Hf Hf O O O O O O Hf O O Hf O O O O O O O O O O Hf O O Hf Hf O O O O O O O O O Pr O Ti O Ti Ti O Pr O O Ti O Ti O O O Ti O", "tags": "00001001110001000001110011011001110110111000011011000011100110111100100022121212221221212222211121112112212222112212212112211122222111111211111111111111111111111111111", "positions_angstrom": [[8.664, 9.329, 6.254], [10.185, 8.838, 6.193], [7.684, 6.596, 6.107], [7.259, 2.282, 8.533], [6.31, 8.773, 14.025], [2.057, 10.131, 6.175], [5.978, 1.662, 7.739], [0.514, 4.848, 9.984], [4.494, 7.385, 11.9], [2.769, 2.319, 9.112], [9.453, 3.037, 5.26], [3.985, 9.291, 7.65], [4.941, 5.082, 6.28], [9.905, 10.152, 9.819], [10.035, 4.465, 7.509], [1.264, 8.725, 8.238], [8.048, 9.364, 7.774], [1.68, 3.224, 8.306], [7.469, 8.053, 8.573], [5.585, 9.567, 12.77], [3.559, 7.305, 9.457], [1.461, 8.77, 12.452], [6.226, 5.941, 5.764], [8.746, 0.332, 5.643], [5.188, 4.336, 9.204], [3.754, 6.428, 10.806], [8.416, 2.32, 7.417], [8.334, 10.311, 10.264], [4.124, 3.142, 9.313], [5.539, 1.998, 6.193], [4.389, 0.881, 5.923], [8.664, 2.54, 13.038], [9.477, 7.632, 9.338], [7.688, 1.237, 9.713], [3.386, 0.126, 6.964], [2.422, 1.585, 10.524], [8.342, 0.123, 11.929], [2.026, 5.938, 6.127], [7.218, 9.876, 14.769], [4.386, 8.998, 11.786], [6.699, 3.687, 9.181], [6.88, 1.986, 5.27], [7.811, 8.13, 5.505], [4.512, 8.522, 8.951], [0.859, 4.606, 8.423], [2.737, 1.726, 13.298], [1.972, 2.159, 11.948], [1.22, 8.806, 6.617], [1.16, 4.915, 11.463], [4.824, 5.244, 10.506], [9.922, 4.499, 5.88], [8.8, 5.603, 5.485], [1.813, 5.718, 7.728], [5.887, 7.891, 8.432], [9.382, 3.94, 13.504], [2.285, 6.099, 11.426], [7.104, 7.419, 13.726], [4.932, 5.23, 7.883], [3.539, 5.602, 5.662], [1.032, 8.414, 10.935], [0.391, 9.834, 13.028], [0.9, 5.006, 5.364], [4.616, 9.504, 10.273], [0.149, 8.667, 9.525], [7.426, 8.975, 10.057], [8.106, 4.936, 13.72], [4.967, 3.49, 5.969], [1.839, 7.519, 5.874], [2.957, 9.446, 12.393], [8.409, 1.913, 5.846], [7.998, 6.759, 7.721], [3.024, 1.074, 8.208], [6.225, 5.281, 22.214], [7.337, 3.531, 21.924], [4.88, 7.185, 19.601], [10.058, 0.029, 21.726], [1.295, 10.399, 18.077], [7.668, 1.782, 23.738], [5.193, 3.127, 14.171], [4.859, 1.778, 23.69], [10.057, 3.524, 21.722], [3.561, 0.028, 23.313], [0.548, 5.283, 20.03], [2.089, 0.028, 21.921], [7.338, 0.033, 21.924], [9.057, 2.442, 16.302], [0.973, 1.778, 22.203], [5.996, 1.759, 20.121], [0.975, 8.778, 22.206], [2.417, 8.779, 23.736], [2.416, 1.781, 23.729], [8.813, 3.528, 23.311], [0.975, 5.277, 22.204], [4.742, 3.304, 19.578], [8.851, 1.791, 19.758], [6.108, 7.096, 18.039], [6.226, 8.782, 22.212], [8.104, 6.527, 16.409], [9.701, 7.138, 19.708], [5.709, 5.249, 19.94], [4.809, 0.031, 21.73], [1.614, 5.312, 18.174], [9.575, 3.636, 19.546], [8.812, 0.031, 23.313], [7.67, 5.279, 23.74], [1.977, 8.505, 18.619], [10.111, 1.779, 23.682], [4.859, 5.28, 23.689], [2.087, 7.028, 21.922], [6.223, 1.782, 22.213], [2.722, 8.192, 16.684], [2.32, 10.308, 15.445], [3.562, 7.027, 23.314], [3.559, 3.528, 23.313], [9.975, 0.214, 19.471], [10.056, 7.027, 21.722], [4.859, 8.778, 23.686], [3.042, 6.608, 18.902], [2.416, 5.278, 23.735], [6.094, 5.023, 15.906], [1.3, 1.818, 16.268], [8.815, 7.029, 23.314], [7.669, 8.785, 23.74], [0.912, 1.727, 19.957], [1.98, 2.072, 18.218], [2.912, 3.856, 18.858], [4.808, 7.029, 21.729], [10.111, 5.276, 23.679], [4.808, 3.529, 21.73], [2.088, 3.53, 21.918], [10.111, 8.774, 23.682], [9.477, 0.613, 17.38], [0.678, 8.794, 20.146], [6.098, 8.787, 20.141], [5.504, 9.99, 17.618], [5.091, 0.007, 19.576], [8.473, 5.55, 19.433], [7.337, 7.032, 21.929], [4.187, 9.561, 16.149], [6.988, 5.25, 17.928], [3.65, 9.011, 19.515], [0.458, 3.55, 18.046], [0.488, 7.09, 18.197], [5.741, 3.623, 17.926], [2.189, 3.735, 11.824], [4.626, 0.693, 15.11], [5.19, 8.274, 15.116], [0.407, 1.848, 12.108], [9.918, 3.66, 15.012], [6.57, 1.415, 13.482], [1.554, 7.657, 13.702], [0.448, 0.039, 16.095], [8.845, 8.885, 19.075], [2.954, 1.581, 15.078], [9.772, 0.751, 12.934], [1.493, 5.817, 16.18], [7.685, 8.889, 17.031], [0.04, 8.709, 15.98], [8.422, 3.697, 17.752], [5.445, 3.211, 15.888], [10.443, 4.774, 12.554], [7.299, 6.001, 14.86], [9.747, 0.838, 14.88], [7.151, 2.248, 15.729], [3.718, 1.435, 19.046], [1.378, 7.476, 15.515], [3.651, 2.73, 16.413]]}, "structure_after_r2SCAN": {"cell_angstrom": [10.5, 10.5, 29.0], "elements": "Si O Si Si Si O O O O Si O O Si O O O O O Si O O Si O O Si Si O Si O Si O O O O Si O O Si O Si O O O Si Si O Si Si Si O Si O O O Si O O O O O O O O Si O O O O O Si O O Hf O Hf O O O O O O Hf O O O Hf Hf O Hf O O Hf Hf Hf O O Hf O Hf O O Hf Hf Hf O Hf O O O Hf O O Hf Hf Hf O O O O O O Hf O O Hf O O O O O O O O O O Hf O O Hf Hf O O O O O O O O O Pr O Ti O Ti Ti O Pr O O Ti O Ti O O O Ti O", "tags": "00001001110001000001110011011001110110111000011011000011100110111100100022121212221221212222211121112112212222112212212112211122222111111211111111111111111111111111111", "positions_angstrom": [[8.664, 9.329, 6.254], [10.185, 8.838, 6.193], [7.684, 6.596, 6.107], [7.259, 2.282, 8.533], [6.455, 9.123, 13.798], [2.057, 10.131, 6.175], [5.978, 1.662, 7.739], [0.535, 4.998, 9.949], [4.598, 7.518, 11.886], [2.79, 2.332, 9.088], [9.453, 3.037, 5.26], [3.985, 9.291, 7.65], [4.941, 5.082, 6.28], [9.888, 10.191, 9.786], [10.035, 4.465, 7.509], [1.264, 8.725, 8.238], [8.048, 9.364, 7.774], [1.68, 3.224, 8.306], [7.469, 8.053, 8.573], [5.613, 9.843, 12.592], [3.574, 7.322, 9.488], [1.467, 8.969, 12.351], [6.226, 5.941, 5.764], [8.746, 0.332, 5.643], [5.199, 4.36, 9.211], [3.846, 6.492, 10.844], [8.416, 2.32, 7.417], [8.319, 10.321, 10.224], [4.131, 3.168, 9.34], [5.539, 1.998, 6.193], [4.389, 0.881, 5.923], [8.627, 2.793, 12.881], [9.45, 7.67, 9.354], [7.665, 1.249, 9.714], [3.386, 0.126, 6.964], [2.451, 1.556, 10.486], [8.337, 0.228, 11.884], [2.026, 5.938, 6.127], [7.295, 10.273, 14.548], [4.412, 9.124, 11.711], [6.699, 3.68, 9.208], [6.88, 1.986, 5.27], [7.811, 8.13, 5.505], [4.512, 8.522, 8.951], [0.859, 4.606, 8.423], [2.543, 1.891, 13.193], [1.894, 2.286, 11.781], [1.22, 8.806, 6.617], [1.24, 5.063, 11.39], [4.89, 5.29, 10.526], [9.922, 4.499, 5.88], [8.8, 5.603, 5.485], [1.813, 5.718, 7.728], [5.887, 7.891, 8.432], [9.377, 4.183, 13.334], [2.384, 6.212, 11.498], [7.32, 7.83, 13.447], [4.932, 5.23, 7.883], [3.539, 5.602, 5.662], [1.036, 8.496, 10.889], [0.474, 10.125, 12.898], [0.9, 5.006, 5.364], [4.596, 9.588, 10.194], [0.125, 8.698, 9.487], [7.405, 8.994, 10.067], [8.16, 5.27, 13.433], [4.967, 3.49, 5.969], [1.839, 7.519, 5.874], [2.999, 9.557, 12.355], [8.409, 1.913, 5.846], [7.998, 6.759, 7.721], [3.024, 1.074, 8.208], [6.196, 5.686, 21.922], [7.307, 3.936, 21.632], [4.889, 7.577, 19.306], [10.029, 0.433, 21.434], [1.234, 10.767, 17.855], [7.638, 2.187, 23.446], [5.146, 3.456, 13.836], [4.829, 2.183, 23.398], [10.028, 3.929, 21.43], [3.531, 0.433, 23.021], [0.522, 5.694, 19.77], [2.059, 0.432, 21.629], [7.309, 0.438, 21.632], [8.934, 2.716, 16.083], [0.944, 2.183, 21.911], [6.004, 2.163, 19.825], [0.946, 9.183, 21.914], [2.387, 9.184, 23.444], [2.386, 2.186, 23.437], [8.784, 3.933, 23.019], [0.946, 5.682, 21.912], [4.77, 3.707, 19.263], [8.863, 2.18, 19.466], [6.108, 7.493, 17.741], [6.196, 9.187, 21.92], [8.161, 6.89, 16.135], [9.713, 7.523, 19.41], [5.707, 5.65, 19.674], [4.78, 0.436, 21.438], [1.633, 5.664, 17.956], [9.539, 4.034, 19.259], [8.783, 0.435, 23.021], [7.64, 5.684, 23.448], [1.983, 8.882, 18.329], [10.081, 2.184, 23.39], [4.83, 5.684, 23.397], [2.058, 7.433, 21.63], [6.193, 2.186, 21.921], [2.768, 8.478, 16.429], [2.365, 10.632, 15.351], [3.532, 7.432, 23.022], [3.529, 3.933, 23.021], [9.953, 0.571, 19.192], [10.026, 7.432, 21.43], [4.83, 9.183, 23.394], [3.033, 6.994, 18.688], [2.387, 5.683, 23.443], [6.133, 5.428, 15.559], [1.334, 2.167, 16.075], [8.786, 7.433, 23.022], [7.64, 9.189, 23.448], [0.915, 2.079, 19.719], [1.968, 2.437, 18.001], [2.918, 4.216, 18.625], [4.778, 7.434, 21.437], [10.082, 5.681, 23.387], [4.778, 3.933, 21.439], [2.059, 3.935, 21.626], [10.082, 9.178, 23.39], [9.403, 0.922, 17.132], [0.688, 9.153, 19.864], [6.09, 9.182, 19.863], [5.579, 10.357, 17.327], [5.119, 0.405, 19.254], [8.467, 5.963, 19.117], [7.308, 7.437, 21.638], [4.264, 9.845, 15.883], [7.004, 5.657, 17.588], [3.673, 9.422, 19.162], [0.454, 3.925, 17.83], [0.505, 7.46, 17.892], [5.715, 4.084, 17.608], [2.245, 3.826, 11.584], [4.645, 0.96, 14.827], [5.39, 8.57, 14.93], [0.3, 2.1, 11.826], [9.835, 3.954, 14.872], [6.534, 1.709, 13.21], [1.481, 7.862, 13.598], [0.476, 0.376, 15.878], [8.839, 9.256, 18.822], [2.977, 1.89, 14.915], [9.769, 0.977, 12.766], [1.54, 6.063, 15.982], [7.713, 9.236, 16.745], [0.048, 9.066, 15.803], [8.382, 4.048, 17.495], [5.435, 3.634, 15.535], [10.558, 4.933, 12.502], [7.381, 6.376, 14.55], [9.787, 1.18, 14.688], [7.064, 2.576, 15.455], [3.749, 1.811, 18.716], [1.341, 7.738, 15.385], [3.702, 3.118, 16.124]]}, "notes_on_the_results": {"known_limit": "Where our DFT code holds a lanthanide's 4f shell in the core, it uses pslibrary's PAW files with an added f projector. That projector was set by agreement with VASP, so a repeat in VASP isn't wholly independent. "}, "run_times": ["melt and quench of 2 cells with the learned potential PET-MAD, 64 runs (167 atoms): 2,218 to 6,392 s each on 4 vCPUs (AMD EPYC, Intel Xeon).", "r²SCAN relaxation in our DFT code, 128 runs (167 atoms): 130 to 1,013 s each on 16 vCPUs (AMD EPYC, Intel Xeon).", "HSE06 single point in our DFT code, 4 runs (167 atoms): 500 to 757 s each on 16 vCPUs (AMD EPYC)."]}